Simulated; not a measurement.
{"formula": "Zn2Ga5Al5", "space_group": "C2/m", "property": "relaxed structure and formation energy", "method": {"name": "r²SCAN", "program": "dft", "known_error": "On alloys and other crystals with few anions or none in our tests, it missed measured formation enthalpies by 0.05 eV per atom and volumes by 1.5% on average. Its competing phases and elements may have used any of our builds. Put on one zero, their energies agreed within 0.13 meV per atom in nine of ten, but about one magnetic run in fifty ended in another state."}, "notes": ["A learned potential took the relaxation's first steps, and DFT finished it. No distortion of lower symmetry was looked for, except any that an order of spins or orbitals brings, so the crystal may be unstable against one.", "The hull is built from a list of measured and predicted phases of these elements, in the same method. Most of those were relaxed by a learned potential and then loosely by DFT, which in a few left the potential's cell as it was.", "The states at the Fermi level are averaged over about 0.1 eV.", "A label such as Ga1 counts that element's sites, in the structure's order.", "The formation energy is relative to hcp Zn, α-Ga and fcc Al.", "Our list of phases has no other structure of this formula, so none was compared."], "structure": {"cell": {"a": 8.059, "b": 2.929, "c": 17.612, "beta": 96.18}, "sites": [["Zn", "4i", 0.2166, 0, 0.7431], ["Ga", "2a", 0, 0, 0], ["Ga", "4i", 0.2498, 0, 0.9071], ["Ga", "4i", 0.2594, 0, 0.4161], ["Al", "2c", 0, 0, 0.5], ["Al", "4i", 0.4787, 0, 0.6647], ["Al", "4i", 0.4914, 0, 0.1764]], "relaxed_in": "r²SCAN", "before_relaxation": {"source": "a calculated one from the Alexandria database", "space_group": "C2/m", "cell": {"a": 9.123, "b": 2.812, "c": 16.493, "beta": 95.38}, "sites": [["Zn", "4i", 0.2291, 0, 0.7418], ["Ga", "2a", 0, 0, 0], ["Ga", "4i", 0.2483, 0, 0.9113], ["Ga", "4i", 0.2536, 0, 0.415], ["Al", "2c", 0, 0, 0.5], ["Al", "4i", 0.4894, 0, 0.6621], ["Al", "4i", 0.4964, 0, 0.1683]]}}, "values": {"formation_energy_eV_per_atom": 0.119, "energy_above_hull_meV_per_atom": 119, "cohesive_energy_eV_per_atom": 2.81, "band_gap_eV": 0.0, "states_at_fermi_level_per_eV_per_atom": 0.35, "unenhanced_sommerfeld_coefficient_mJ_per_K2_per_mol_of_atoms": 0.83, "density_g_per_cm3": 4.93, "volume_Å3_per_atom": 17.22, "magnetic_order": "none", "dimensions_of_bonding": 3, "is_polar": false, "nearest_neighbours_Å": {"Zn–Al": 2.61, "Ga–Al": 2.67, "Ga–Ga": 2.73}, "neighbours": {"Zn": "6 Al at 2.61 to 2.73 Å, 3 Ga (1 at 2.87 and 2 at 3.19 Å) and 2 Zn at 2.93 Å", "Ga1": "8 Ga (2 at 2.73, 4 at 2.86 and 2 at 2.93 Å) [hexagonal bipyramid]", "Ga2": "3 Al (1 at 2.68 and 2 at 2.73 Å), 5 Ga (1 at 2.73, 2 at 2.86 and 2 at 2.93 Å) and 1 Zn at 2.87 Å", "Ga3": "6 Al at 2.67 to 2.73 Å, 4 Ga (2 at 2.93 and 2 at 3.32 Å) and 2 Zn at 3.19 Å [distorted cuboctahedron]", "Al1": "6 Ga (2 at 2.69 and 4 at 2.73 Å) and 6 Al (2 at 2.93 and 4 at 3.27 Å) [distorted cuboctahedron]", "Al2": "3 Zn (1 at 2.65 and 2 at 2.68 Å), 3 Ga (1 at 2.67 and 2 at 2.70 Å) and 5 Al (1 at 2.78, 2 at 2.93 and 2 at 3.27 Å)", "Al3": "3 Zn (1 at 2.61 and 2 at 2.73 Å), 3 Ga (1 at 2.68 and 2 at 2.73 Å) and 3 Al (1 at 2.78 and 2 at 2.93 Å)"}, "lowest_mixture_of_other_formulas": [{"formula": "Al", "share_of_atoms": 0.417}, {"formula": "Ga", "share_of_atoms": 0.417}, {"formula": "Zn", "share_of_atoms": 0.167}], "energy_above_that_mixture_meV_per_atom": 119}, "notes_on_the_results": {"notes": ["No moments survive from a start with parallel spins."]}, "run_times": {"relaxation_and_ground_state": ["The learned potential PET-MAD, first guess at the structure, which DFT may not use (12 atoms): 15 s on 4 vCPUs (AMD EPYC).", "r²SCAN single point, 2 runs (12 atoms): 14 s (192 k-points, light settings) and 15 s (48 k-points, spin-polarised) on 4 vCPUs (AMD EPYC).", "r²SCAN single point, 2 runs (12 atoms): 9 s (192 k-points, spin-polarised, light settings) and 11 s (480 k-points) on 16 vCPUs (AMD EPYC).", "r²SCAN relaxation, 3 runs (12 atoms): from 7 s (216 k-points, 2 steps) to 51 s (480 k-points, 15 steps) on 16 vCPUs (AMD EPYC), summing to 84 s.", "r²SCAN single point with band energies (12 atoms, 300 k-points, bands at 315 k-points): 19 s on 16 vCPUs (AMD EPYC).", "Together these used 36 vCPU-minutes."]}}